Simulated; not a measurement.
{"material": "amorphous C₇₁Si₂₉ at 2.052 g/cm³", "family": "covalent amorphous films", "design": {"base": "C", "second": "Si", "second_percent": 29, "third": null, "third_percent": 0, "fourth": null, "fourth_percent": 0, "packing": 73}, "nominal_atomic_percent": {"C": 71.0, "Si": 29.0}, "method": "One cell of this glass, which learned potentials quenched from the melt and DFT then relaxed. One cell's values scatter about the glass's. Springs hindered gas molecules from forming while it was hot, and where there is Si they also hinder any O from bonding to C or H. The density is an input. So fast a quench leaves far more dangling bonds than a real film has, and the composition may really crystallise or unmix. VASP then calculated the cells in r²SCAN+rVV10 at one k-point, without spin. A cell counts as relaxed if no force is over 0.15 eV/Å. A learned potential proposes how the ions follow a strain or a field, and directions in which it slides are pinned. That can leave one cell's modulus a fifth too high. The moduli are Voigt's averages, an upper bound. Neighbours are counted within 0.4 Å of the sum of their covalent radii but not across four-membered rings, and their means are over the atoms other than hydrogen. The mean bond length averages each kind of bond's median, and leaves out bonds to hydrogen. The formation energy is from the elements' crystals and molecules, whose runs had their own cutoff and k-meshes, with no correction. The electrons' responses are plain r²SCAN's. The spectrum is of independent electrons on a finer mesh, with the empty bands raised by HSE06's shift. The index is at 633 nm, from ε∞ in a finite field, with that spectrum's dispersion. A defect's absorption can pull a cell's index below √ε∞.", "check_against_measurements": {"summary": "Against measurements on deposited films, at their measured densities, this method's mean error, and its root-mean-square error in a change, were: Young's modulus 15% high and 31% (9 cases, and 4 with no value); index 31% high and 76% (10 cases, and 7 with no value); dielectric constant κ 4% low and 23% (13 cases, and 1 with no value). Over amorphous materials of all sorts, they were 1% high and 2% for 50 bond lengths, and 1% high and 13% for 53 coordination numbers. The index did no better than predicting no change. No formation energy or thermal conductivity was compared.", "properties": {"Young's modulus": {"bar": "missed, with an error in a change of 31%, against a bar of 22% and 143% for predicting no change", "least_change_taken_as_resolved": "37%"}, "dielectric constant κ": {"bar": "missed, with an error in a change of 23%, against a bar of 15% and 40% for predicting no change", "least_change_taken_as_resolved": "27%"}, "mean bond length": {"bar": "missed, with an error in a change of 2.7% among films, against a bar of 2% and 22% for predicting no change", "least_change_taken_as_resolved": "4%"}, "mean coordination number": {"bar": "missed, with an error in a change of 13% (15% among films), against a bar of 10% and 69% for predicting no change", "least_change_taken_as_resolved": "17%"}}, "failed": {"refractive index": "an error in a change of 76%, against a bar of 3.5% and 18% for predicting no change"}}, "atoms_in_the_cell": {"C": 71, "Si": 29}, "density_g_per_cm3": 2.052, "youngs_modulus_gpa": 147.717, "mean_coordination": 3.24, "mean_bond_length_angstrom": 1.74, "formation_energy_ev_per_atom": 0.552, "pressure_gpa": -3.593, "bulk_modulus_gpa": 90.141, "shear_modulus_gpa": 60.201, "failures": [], "structure_from_the_learned_potential": {"cubic_cell_side_angstrom": 11.05, "positions_angstrom": {"C": [[2.282, 2.667, 2.066], [9.201, 6.244, 6.356], [1.15, 7.732, 5.005], [5.93, 5.942, 3.602], [4.864, 9.186, 2.573], [4.681, 9.256, 3.955], [3.524, 8.624, 8.383], [3.659, 2.668, 2.321], [10.692, 1.412, 0.766], [3.782, 4.686, 3.538], [10.638, 4.397, 4.338], [5.811, 3.04, 3.241], [1.23, 1.396, 8.171], [1.023, 8.992, 5.663], [2.078, 1.69, 0.954], [8.043, 7.075, 2.667], [4.841, 10.352, 1.85], [8.518, 8.883, 6.448], [0.007, 4.814, 10.821], [6.028, 9.886, 10.801], [4.891, 10.471, 4.68], [8.133, 5.635, 11.03], [0.952, 1.211, 0.283], [8.865, 8.208, 2.705], [3.373, 1.126, 0.633], [1.063, 4.365, 10.186], [4.378, 1.625, 1.602], [8.96, 8.34, 5.258], [4.407, 3.531, 3.074], [9.223, 4.862, 6.397], [0.625, 9.977, 6.294], [5.103, 0.643, 3.879], [0.329, 5.605, 4.469], [10.737, 10.333, 9.278], [2.171, 4.061, 9.535], [2.366, 4.604, 3.534], [6.617, 6.989, 2.977], [4.762, 0.506, 2.495], [9.445, 0.957, 0.32], [1.688, 5.647, 4.15], [10.665, 8.275, 0.743], [3.882, 9.909, 8.808], [4.807, 10.105, 6.063], [6.318, 10.404, 9.454], [7.622, 10.835, 9.251], [2.955, 10.425, 9.873], [3.704, 6.977, 4.406], [8.37, 9.189, 0.452], [4.36, 8.201, 4.837], [8.616, 10.401, 4.176], [5.488, 10.756, 7.12], [5.225, 10.468, 8.485], [9.7, 7.109, 5.358], [4.406, 8.662, 6.154], [4.922, 10.395, 0.386], [9.406, 8.547, 1.303], [3.722, 0.024, 10.929], [9.927, 7.304, 9.077], [5.725, 1.861, 4.184], [4.061, 7.892, 7.314], [4.471, 5.896, 3.885], [2.279, 6.882, 4.55], [9.677, 4.002, 5.311], [6.979, 9.065, 0.546], [0.094, 3.685, 3.067], [11.022, 6.897, 4.905], [9.323, 0.961, 6.852], [1.583, 3.597, 2.882], [6.644, 0.513, 6.694], [8.838, 9.067, 3.937], [6.923, 5.672, 10.419]], "Si": [[10.264, 2.195, 2.391], [1.221, 0.332, 9.698], [3.241, 7.05, 0.488], [9.615, 5.671, 9.842], [0.907, 7.109, 1.415], [6.398, 2.171, 5.848], [8.401, 4.512, 8.079], [10.773, 5.058, 1.658], [2.399, 2.72, 8.224], [7.809, 1.082, 8.024], [9.086, 10.564, 10.285], [4.581, 6.053, 7.842], [6.835, 6.285, 8.611], [8.838, 2.307, 5.493], [8.491, 5.44, 1.812], [4.757, 3.541, 7.25], [11.015, 8.535, 9.846], [6.01, 2.666, 1.331], [2.415, 8.478, 9.891], [6.999, 4.464, 3.413], [8.709, 7.492, 7.709], [3.618, 5.254, 9.932], [5.799, 7.963, 1.646], [5.697, 4.271, 10.64], [6.626, 3.097, 8.742], [8.65, 1.025, 3.51], [8.167, 1.813, 1.356], [10.998, 0.203, 7.482], [8.218, 10.636, 6.016]]}}, "structure_relaxed_by_dft": {"cubic_cell_side_angstrom": 11.05, "positions_angstrom": {"C": [[2.294, 2.679, 2.067], [9.179, 6.221, 6.324], [1.182, 7.736, 5.056], [5.942, 5.973, 3.67], [4.994, 9.182, 2.576], [4.753, 9.254, 3.96], [3.488, 8.649, 8.375], [3.673, 2.691, 2.313], [10.711, 1.434, 0.764], [3.792, 4.707, 3.526], [10.643, 4.391, 4.371], [5.823, 3.069, 3.233], [1.211, 1.386, 8.182], [1.031, 9.004, 5.678], [2.094, 1.688, 0.965], [8.065, 7.064, 2.653], [4.881, 10.354, 1.861], [8.52, 8.858, 6.44], [11.013, 4.783, 10.787], [6.048, 9.878, 10.809], [4.923, 10.479, 4.684], [8.092, 5.613, 11.0], [0.974, 1.187, 0.303], [8.901, 8.177, 2.689], [3.402, 1.139, 0.635], [1.035, 4.348, 10.16], [4.403, 1.636, 1.613], [8.967, 8.332, 5.234], [4.418, 3.562, 3.057], [9.173, 4.846, 6.383], [0.605, 9.996, 6.285], [5.13, 0.656, 3.876], [0.352, 5.579, 4.566], [10.733, 10.325, 9.254], [2.168, 4.038, 9.545], [2.376, 4.612, 3.538], [6.645, 6.969, 2.993], [4.77, 0.513, 2.497], [9.47, 0.969, 0.318], [1.696, 5.657, 4.174], [10.705, 8.251, 0.717], [3.866, 9.922, 8.837], [4.758, 10.125, 6.072], [6.322, 10.408, 9.465], [7.631, 10.833, 9.249], [2.94, 10.417, 9.917], [3.723, 6.988, 4.423], [8.42, 9.19, 0.449], [4.382, 8.214, 4.833], [8.607, 10.374, 4.164], [5.451, 10.748, 7.132], [5.206, 10.484, 8.509], [9.729, 7.114, 5.382], [4.354, 8.69, 6.149], [4.938, 10.384, 0.399], [9.448, 8.524, 1.285], [3.739, 0.026, 10.951], [9.944, 7.29, 9.028], [5.729, 1.881, 4.179], [4.015, 7.921, 7.301], [4.479, 5.918, 3.888], [2.294, 6.884, 4.584], [9.629, 3.974, 5.293], [7.023, 9.062, 0.547], [0.104, 3.71, 3.074], [0.018, 6.891, 5.027], [9.29, 0.956, 6.848], [1.597, 3.599, 2.899], [6.622, 0.488, 6.693], [8.843, 9.042, 3.92], [6.873, 5.736, 10.385]], "Si": [[10.252, 2.241, 2.396], [1.213, 0.327, 9.706], [3.224, 7.02, 0.463], [9.595, 5.679, 9.817], [0.911, 7.014, 1.321], [6.364, 2.176, 5.861], [8.304, 4.576, 8.078], [10.715, 5.02, 1.635], [2.426, 2.665, 8.264], [7.758, 1.118, 8.043], [9.113, 10.558, 10.288], [4.56, 6.075, 7.824], [6.788, 6.394, 8.592], [8.788, 2.282, 5.456], [8.437, 5.397, 1.771], [4.752, 3.513, 7.241], [11.015, 8.524, 9.807], [6.051, 2.71, 1.323], [2.405, 8.483, 9.905], [7.038, 4.476, 3.527], [8.678, 7.499, 7.723], [3.592, 5.267, 9.902], [5.832, 7.927, 1.601], [5.67, 4.3, 10.644], [6.614, 3.089, 8.755], [8.671, 0.986, 3.473], [8.177, 1.834, 1.372], [10.978, 0.2, 7.485], [8.184, 10.624, 6.023]]}}, "run_times": ["melt and quenches on learned NEPs in LAMMPS, and an anneal on PET-MAD-S 1.6, 6 runs (100 atoms): 2,473 to 3,717 s each on 4 vCPUs (AMD EPYC, Intel Xeon).", "r²SCAN+rVV10 relaxation in VASP, 5 runs (100 atoms): 272 to 981 s each on 16 vCPUs (AMD EPYC, Intel Xeon).", "r²SCAN response to a field in VASP, with no result, 3 runs: 43 to 57 s each on 16 vCPUs (Intel Xeon).", "r²SCAN+rVV10 elastic constants in VASP, 5 runs (100 atoms): 595 to 997 s each on 16 vCPUs (AMD EPYC, Intel Xeon).", "HSE06 levels in VASP, 4 runs (100 atoms): 78 to 185 s each on 16 vCPUs (AMD EPYC, Intel Xeon).", "r²SCAN optical spectrum in VASP, 4 runs (100 atoms): 283 to 517 s each on 16 vCPUs (AMD EPYC, Intel Xeon).", "r²SCAN response to a field in VASP (100 atoms): 1,815 s on 16 vCPUs (AMD EPYC).", "a step, with no result: 6,878 s on 16 vCPUs (AMD EPYC).", "r²SCAN+rVV10 force constants in VASP (100 atoms): 624 s on 16 vCPUs (AMD EPYC)."]}